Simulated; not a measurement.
{"formula": "K2Rh3S4", "space_group": "Fmmm", "property": "electric field gradients and quadrupole couplings", "method": {"name": "r²SCAN", "program": "dft", "known_error": "In our tests on 74 crystals, none a known magnet or with a U, 83 quadrupole couplings lay typically 10% from the measured ones, but small ones can be far off, and in four salts with nearly degenerate d orbitals Fe's Mössbauer splittings were mostly 1.6 to 3 times too large."}, "notes": ["The gradients are for atoms at rest. Vzz is the tensor's principal value of largest size. A coupling is the size of eQVzz/h, for the isotope's tabulated quadrupole moment Q (Stone, IAEA, INDC(NDS)-0833, 2021). A site's number counts its element's sites in the structure's order.", "The gradients are those of the magnetic state, whose order, uneven filling of the orbitals or slight distortion can give a site a gradient or an asymmetry that the structure's symmetry forbids. Where it makes a site's atoms differ, the largest is given. An NQR line leaves out the hyperfine field of that order, which would split it.", "The remaining notes are on the crystal's structure and ground state.", "r²SCAN can choose the wrong magnetic order, or give one to a crystal that really has none."], "caution": "Some of these results are doubtful; see the notes after them.", "values": {"sites": {"K": {"Vzz_1e21_V_per_m2": -0.89, "asymmetry": 0.1, "Vzz_axis": "along b (towards a neighbouring S)", "isotope": "39K", "quadrupole_coupling_size_MHz": 1.29, "highest_NQR_line_MHz": 0.647}, "Rh1": {"Vzz_1e21_V_per_m2": -5.55, "asymmetry": 0.32}, "Rh2": {"Vzz_1e21_V_per_m2": -4.71, "asymmetry": 0.97}, "S": {"Vzz_1e21_V_per_m2": -4.98, "asymmetry": 0.07, "isotope": "33S", "quadrupole_coupling_size_MHz": 8.35, "highest_NQR_line_MHz": 4.18}}}, "structure": {"cell": {"a": 5.949, "b": 10.24, "c": 13.308}, "sites": [["K", "8i", 0, 0, 0.3456], ["Rh", "4a", 0, 0, 0], ["Rh", "8e", 0.25, 0.25, 0], ["S", "16m", 0, 0.1663, 0.1189]], "relaxed_in": "r²SCAN", "starting_structure": "a calculated one from the Alexandria database"}, "ground_state": {"method": "r²SCAN", "program": "dft", "energy_above_hull_meV_per_atom": 17, "magnetic_order": "antiferromagnetic"}, "notes_on_the_results": {"notes": ["Where the asymmetry is near 1, Vzz's sign and axis say little.", "The remaining notes are on the crystal's structure and ground state.", "Calculated moments can open a gap as narrow as this crystal's in one that is really a metal, as r²SCAN's do in TaSe₂, though a real gap may also be wider.", "The ground state leaves out spin–orbit coupling, which is strong on Rh, and can change or remove the moments, and with them the order and any gap."]}, "run_times": {"this_property": ["r²SCAN single point with electric field gradients (18 atoms, 120 k-points, spin-polarised): 50 s on 16 vCPUs (Intel Xeon)."]}}